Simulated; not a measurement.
{"formula": "Zr9Mo4Fe", "space_group": "P6_3/mmc", "property": "relaxed structure and formation energy", "method": {"name": "r²SCAN", "program": "dft", "known_error": "On magnetic metals in our tests, it missed measured formation enthalpies by 0.08 eV per atom and volumes by 2% on average. Its competing phases and elements may have used one too. Put on one zero, their energies agreed within 0.13 meV per atom in nine of ten, but about one magnetic run in fifty ended in another state."}, "notes": ["A learned potential took the relaxation's first steps, and DFT finished it. No distortion of lower symmetry was looked for, except any that an order of spins or orbitals brings, so the crystal may be unstable against one.", "The hull is built from a list of measured and predicted phases of these elements, in the same method. Most of those were relaxed by a learned potential and then loosely by DFT, which in a few left the potential's cell as it was.", "In our tests the cohesive energies of 22 transition metals missed by 0.4 eV per atom on average, and a compound carries its elements' errors in proportion.", "The states at the Fermi level are averaged over about 0.1 eV.", "A label such as Zr1 counts that element's sites, in the structure's order.", "The formation energy is relative to ω-Zr (lower in r²SCAN than its usual form), bcc Mo and ferromagnetic bcc Fe.", "Our list of phases has no other structure of this formula, so none was compared.", "r²SCAN puts the magnetic metals Cr, Fe and Co too low in energy beside many of their compounds, so one that has been made can seem unstable, most of all where that element is among its competing phases. In our tests, the formation energies of CoSb, Co₂P, Zr₂Co, HfCo₂, FeGe, FeSi and Cr₃Si lay about 0.1 to 0.2 eV per atom above measured ones, but those of Pt's alloys with Cr or Fe (CrPt₃, FePt, FePt₃ and Fe₃Pt) lay about as far below.", "r²SCAN can give a metal moments that are too large, or that the real one lacks, and can choose the wrong order."], "caution": "Some of these results are doubtful; see the notes after them.", "structure": {"cell": {"a": 8.832, "c": 8.353}, "sites": [["Zr", "6h", 0.541, 0.082, 0.25], ["Zr", "12k", 0.2007, 0.4014, 0.0585], ["Mo", "2a", 0, 0, 0], ["Mo", "6h", 0.8902, 0.7804, 0.25], ["Fe", "2c", "1/3", "2/3", 0.25]], "relaxed_in": "r²SCAN", "before_relaxation": {"source": "a calculated one from the Materials Project", "space_group": "P6_3/mmc", "cell": {"a": 8.828, "c": 8.427}, "sites": [["Zr", "6h", 0.5399, 0.0798, 0.25], ["Zr", "12k", 0.2014, 0.4028, 0.0574], ["Mo", "2a", 0, 0, 0], ["Mo", "6h", 0.8895, 0.779, 0.25], ["Fe", "2c", "1/3", "2/3", 0.25]]}}, "values": {"formation_energy_eV_per_atom": -0.039, "energy_above_hull_meV_per_atom": 38, "cohesive_energy_eV_per_atom": 5.64, "band_gap_eV": 0.0, "states_at_fermi_level_per_eV_per_atom": 0.94, "unenhanced_sommerfeld_coefficient_mJ_per_K2_per_mol_of_atoms": 2.22, "density_g_per_cm3": 7.42, "volume_Å3_per_atom": 20.15, "magnetic_order": "ferromagnetic", "kind_of_order_is_decided_in_this_method": false, "net_moment_μB_per_formula_unit": 1.11, "dimensions_of_bonding": 3, "is_polar": false, "nearest_neighbours_Å": {"Zr–Fe": 2.58, "Mo–Mo": 2.68, "Zr–Mo": 2.93}, "neighbours": {"Zr1": "2 Mo at 2.97 Å, 1 Fe at 3.18 Å and 10 Zr (4 at 3.21, 4 at 3.25 and 2 at 3.33 Å)", "Zr2": "1 Fe at 2.58 Å, 4 Mo (1 at 2.93 and 3 at 3.11 Å) and 9 Zr at 3.20 to 3.51 Å", "Mo1": "6 Mo at 2.68 Å and 6 Zr at 3.11 Å [icosahedron]", "Mo2": "4 Mo (2 at 2.68 and 2 at 2.91 Å) and 8 Zr (2 at 2.93, 2 at 2.97 and 4 at 3.11 Å) [icosahedron]", "Fe": "9 Zr (6 at 2.58 and 3 at 3.18 Å)"}, "lowest_mixture_of_other_formulas": [{"formula": "Zr", "share_of_atoms": 0.464}, {"formula": "ZrMo2", "space_group": "Fd-3m", "share_of_atoms": 0.429, "formation_energy_eV_per_atom": -0.13, "structure_is_from": "the Materials Project"}, {"formula": "ZrFe2", "space_group": "Fd-3m", "share_of_atoms": 0.107, "formation_energy_eV_per_atom": -0.199, "structure_is_from": "the Materials Project"}], "energy_above_that_mixture_meV_per_atom": 38}, "notes_on_the_results": {"notes": ["The relaxed crystal is itself among the listed phases, one from the Materials Project, and the Materials Project or the COD lists a sample in its space group.", "The magnetic order is undecided, since the lowest states are too close to rank with confidence."]}, "run_times": {"relaxation_and_ground_state": ["The learned potential PET-OMat, first guess at the structure, which DFT may not use (28 atoms): 7 s on 4 vCPUs (Intel Xeon).", "r²SCAN single point (28 atoms, 3×3×3 k-mesh, spin-polarised): 60 s on 4 vCPUs (AMD EPYC).", "r²SCAN single point, 45 runs: from 11 s (28 atoms, 5×5×5 k-mesh, light settings) to 8.3 min (56 atoms, 108 k-points, spin-polarised) on 16 vCPUs (AMD EPYC), summing to 54 min.", "r²SCAN relaxation, 6 runs: from 27 s (28 atoms, 5×5×5 k-mesh, 6 steps) to 3.8 min (56 atoms, 36 k-points, spin-polarised, 6 steps) on 16 vCPUs (AMD EPYC), summing to 10 min.", "r²SCAN single point with band energies (28 atoms, 6×6×6 k-mesh, bands at 58 k-points, spin-polarised): 1.7 min on 16 vCPUs (AMD EPYC).", "Together these used 18 vCPU-hours."]}}